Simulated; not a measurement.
{"formula": "Cs2NpCl4F2", "space_group": "C2/m", "property": "magnetic ground state among collinear orders", "method": {"name": "r²SCAN+rVV10", "program": "dft", "known_error": "On compounds of Ce, Yb and the actinides in our tests, it told rightly whether a magnet has a net moment or is an antiferromagnet in 29 of 41, and gave moments to 30 of 43 that have no magnetic order."}, "notes": ["The moments are spins alone, and a site's is that within a sphere whose radius is about 0.4 of its atom's shortest bond.", "The values with spin–orbit coupling rest on a further run, with no atom moved and the spins started along c. All the others leave it out. A small change in an actinide's spin doesn't show that the coupling matters little.", "A partly filled 5f shell has several states in r²SCAN, and a calculation can end in one that is up to 0.1 eV per atom above the lowest, with another gap and another ranking of the magnetic orders. An order of the 5f electrons can distort a crystal far more here than it really does: in our tests it strained a cubic one by 3.5%.", "The moments on neptunium are the spins alone, without the orbital moment, which opposes the spin and is usually as large or larger. The real moments on neptunium, and their order, may be quite different, or they may vanish.", "r²SCAN puts the filled 5f levels of neptunium too high and the empty ones too low, so the real gap may be much wider than r²SCAN's, as it was by 1.5 to 2 eV in our tests of three dioxides.", "With spin–orbit coupling a gap in r²SCAN+rVV10 is usually too narrow, so it needn't be nearer the real one than the gap without."], "caution": "Some of these results are doubtful; see the notes after them.", "values": {"magnetic_order": "ferromagnetic", "kind_of_order_is_decided_in_this_method": false, "net_moment_μB_per_formula_unit": 3.0, "magnetisation_T": 0.13, "site_moments_μB": {"Np": 2.51}, "with_spin_orbit": {"sizes_of_spin_moments_μB": {"Np": 2.38}, "net_spin_moment_μB_per_formula_unit": 2.87}, "without_it_on_the_same_k_points": {"sizes_of_spin_moments_μB": {"Np": 2.51}, "net_spin_moment_μB_per_formula_unit": 3.0}, "list_of_orders_from_another_structure_or_filling": [{"order": "spins opposed in half of the Np–Np pairs at 7.17 Å and half at 7.47 Å", "energy_meV_per_magnetic_atom": -629}, {"order": "spins opposed in all of the Np–Np pairs at 7.17 Å and none at 7.47 Å", "energy_meV_per_magnetic_atom": -405}, {"order": "spins opposed in half of the Np–Np pairs at 7.17 Å and all at 7.47 Å", "energy_meV_per_magnetic_atom": -330}, {"order": "parallel spins", "energy_meV_per_magnetic_atom": 0}]}, "structure": {"cell": {"a": 12.111, "b": 7.416, "c": 7.584, "beta": 127.18}, "sites": [["Cs", "4i", 0.2485, 0, 0.7066], ["Np", "2a", 0, 0, 0], ["Cl", "8j", 0.0336, 0.2507, 0.7884], ["F", "4i", 0.2108, 0, 0.2688]], "relaxed_in": "r²SCAN+rVV10", "starting_structure": "a calculated one, made by putting other elements into a structure from the Materials Project or the Crystallography Open Database and relaxing it with the learned potential PET-OMat"}, "ground_state": {"method": "r²SCAN+rVV10", "program": "dft", "energy_above_hull_meV_per_atom": 48}, "notes_on_the_results": {"notes": ["By their coarse meshes of k-points, the list's energies can be several meV off.", "The crystal's relaxation began in space group I4/mmm with 9 atoms in the primitive cell, and didn't keep that symmetry.", "The magnetic order is undecided, since the lowest states are too close to rank with confidence. One of them has opposed spins and no net moment, and the values are for another.", "This is the lowest state found from seven collinear starts. The list's distances and energies, per Np, are from rougher runs with fewer k-points, on the structure to which parallel spins first relaxed. With the two compared states relaxed and with the full k-points, the best other state lies within 0.1 meV per Np of it. The list leaves out the state without moments, which lies at +1526. In the list, the states at −405 and 0 are metals.", "Parallel spins gain 888 meV per Np on leaving the crystal's symmetry, under which the electrons share a degenerate level's orbitals equally. That comes from filling some of those orbitals rather than others, together with the distortion, and mostly from the filling if the atoms hardly move.", "Spin–orbit coupling, which the search of orders leaves out, splits an f shell's levels by itself, so the real crystal may gain nothing by distorting.", "The list is from before parallel spins gained 888 meV per Np, so its differences hold much of that gain, and aren't couplings of the spins.", "A run with spin–orbit coupling can settle in several states, so it was started both afresh and from the saved density of a run without the coupling. The start from the density gives the values with the coupling, since it ended 161 meV per Np atom below the fresh start, which had a gap of 1.58 eV. These starts can't rule out a still lower state. Each run that read the density was on the DFT code, and its time includes a repeat of the run that saved it."]}}